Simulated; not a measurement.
{"formula": "SrGeV2O8", "space_group": "C2/m", "property": "refractive index and optical absorption", "method": {"name": "r²SCAN by independent particles, moved to HSE06's gap, without excitons, local fields, phonons or spin–orbit coupling", "program": "dft", "known_error": "In our tests on 54 crystals with direct gaps over 1.2 eV, it missed the refractive index measured below the gap by 3% on average, while Abbe numbers were about a quarter too high, and absorption near the edge was often only half the measured."}, "notes": ["The onsets share the error of HSE06's gap. In our tests on 35 oxides of early transition metals to which it gave over 4 eV, HSE06's gap was always wider than the measured one, mostly an edge of absorption, by 1.0 eV on average.", "Coordinates of k are in the reciprocal axes of the conventional cell.", "The remaining notes are on the crystal's structure and ground state.", "In our tests on thirteen oxides of pentavalent V, the gap in r²SCAN was from 13% narrower than the measured one to 30% wider, and more often wider."], "caution": "The crystal's structure or ground state is in some doubt; see the notes after the results.", "values": {"refractive_index_at_long_wavelengths": 1.95, "electronic_permittivity": 3.79, "refractive_index_at_589_nm": 1.99, "refractive_index_at_589_nm_by_polarisation": {"along a": 1.96, "along b": 1.98, "perpendicular to the ab plane": 2.05}, "birefringence_at_long_wavelengths": 0.084, "birefringence_at_589_nm": 0.088, "abbe_number": 28, "onset_of_direct_absorption_at_1_per_μm_eV": 4.98, "onset_above_band_gap_eV": 0.36, "onset_of_direct_absorption_at_10_per_μm_eV": 5.07, "direct_absorption_at_589_nm_per_μm": 0, "efficiency_of_an_ideal_solar_cell_0.5_μm_thick_by_direct_absorption_percent": 0.0}, "structure": {"cell": {"a": 8.369, "b": 5.515, "c": 7.156, "beta": 92.83}, "sites": [["Sr", "2a", 0, 0, 0], ["Ge", "2c", 0, 0, 0.5], ["V", "4i", 0.3696, 0, 0.7102], ["O", "4i", 0.2214, 0, 0.5422], ["O", "4i", 0.3025, 0, 0.9228], ["O", "8j", 0.0162, 0.2351, 0.3101]], "relaxed_in": "r²SCAN", "starting_structure": "a calculated one, made by putting other elements into a structure from the Materials Project or the Crystallography Open Database and relaxing it with the learned potential PET-OMat"}, "ground_state": {"method": "r²SCAN", "program": "dft", "energy_above_hull_meV_per_atom": 5, "magnetic_order": "none"}, "notes_on_the_results": {"notes": ["Every transition is moved up by 1.23 eV, which makes the least direct gap 4.98 eV, as in HSE06. The band gap in HSE06 is 4.61 eV, and without phonons nothing is absorbed between the two.", "The transition across r²SCAN's least direct gap, at the zone-boundary point k = (0, 0, 0.5), is weak: its Kane energy 2|p|²/m is 0.67 eV, as a mean over polarisations. The first transition at that point whose mean Kane energy is 1 eV or more lies 2.19 eV higher. But absorption is strong just above that gap, so the transition across the least direct gap doesn't describe the edge.", "Some polarisation reaches 1 per μm at 4.98 eV, and at 5.14 eV all of them do, a spread of 0.16 eV. The first polarisation lies along b and the last at 40° from c, 90° apart.", "Up to 12 eV, the mean ε₂, smoothed, has peaks of 4.5 at 5.9 eV, 5.5 at 7.6 eV, 4.4 at 9.4 eV and 2.7 at 11.0 eV.", "The remaining notes are on the crystal's structure and ground state.", "The crystal lies 5 meV per atom above another structure of this formula, one built by analogy with a form of SrGeP₂O₈, in space group C2/c."]}, "run_times": {"this_property": ["HSE06 single point with band energies (12 atoms, 36 k-points, bands at 5 k-points): 10 s on 16 vCPUs (AMD EPYC).", "r²SCAN single point with independent-particle optics, 2 runs (12 atoms, 100 k-points): 18 s (1 k-point for the optics, 37 empty bands) and 7.5 min (52 empty bands) on 4 vCPUs (AMD EPYC).", "Together these used 34 vCPU-minutes."]}}